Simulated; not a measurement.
{"formula": "LaNi2Ga", "space_group": "Pmma", "property": "optical response and colour of a metal", "method": {"name": "r²SCAN", "program": "dft", "known_error": "In our tests on 21 metals, its reflectance near 633 nm missed the measured one by 4 percentage points in the median, but by 19 to 28 in copper, TiN and AuAl₂, and in an earlier test by 38 in VN."}, "notes": ["The spectrum is that of independent particles, without local fields or spin–orbit coupling. The free electrons' damping isn't calculated, but taken as 0.1 eV. The transitions between bands are smeared by 0.1 eV, and their lifetimes, which would smooth peaks and dips, are left out.", "A reflectance is a flat surface's at normal incidence, and the colour is that of its mirror reflection in daylight. They and ε are means over polarisations. The film is free-standing and has that mean ε, and the sunlight is AM1.5G. The sphere is far smaller than the wavelength, and a value for a range is a mean over photon energy.", "r²SCAN misplaces the f levels of La, so the transitions from or to them are unreliable.", "The lowest plasmon is taken as the first energy at which ε₁ rises through zero with an ε₂ under 2, or under 5 if that zero is sharp. The strongest peak of energy loss can lie far higher. Over 8 eV ε₁ often grazes zero, so the plasmon can be many eV wide, and another zero could have counted. Its energy hasn't been tested against measurement."], "caution": "The crystal's structure or ground state is in some doubt; see the notes after the results.", "structure": {"cell": {"a": 5.175, "b": 4.022, "c": 6.8}, "sites": [["La", "2e", 0.25, 0, 0.2998], ["Ni", "2b", 0, 0.5, 0], ["Ni", "2e", 0.25, 0, 0.8854], ["Ga", "2f", 0.25, 0.5, 0.69]], "relaxed_in": "r²SCAN", "starting_structure": "a calculated one from the Alexandria database"}, "values": {"unscreened_plasma_energy_of_free_electrons_eV": 3.67, "least_unscreened_plasma_energy_over_polarisations_eV": 3.29, "polarisation_of_plasmon_and_onset": "along a", "lowest_plasmon_eV": 12.9, "interband_onset_eV": null, "reflectance_percent": {"450 nm": 51, "550 nm": 53, "633 nm": 54, "650 nm": 55}, "permittivity_at_633_nm": {"ε1": -2.6, "ε2": 16}, "interband_ε2": {"0.5 eV": 88, "0.75 eV": 66, "1 eV": 40, "1.25 eV": 30, "1.5 eV": 23, "2 eV": 16, "3 eV": 13, "5 eV": 7.1}, "plasmonic_quality_−ε1/ε2_at_633_nm": 0.17, "colour_CIELAB": {"L*": 78, "a*": -1, "b*": 2, "C*": 2}, "sunlight_absorbed_by_an_opaque_piece_percent": 38, "daylight_through_a_10_nm_film_percent": 27, "width_of_hyperbolic_range_eV": 0.0, "absorption_of_a_small_sphere_in_water_um2_per_um3": {"400 to 700 nm": 18, "700 to 1350 nm": 5.3}, "mean_interband_ε2_from_800_to_2500_nm": 47}, "ground_state": {"method": "r²SCAN", "program": "dft", "energy_above_hull_meV_per_atom": 5, "magnetic_order": "none"}, "notes_on_the_results": {"notes": ["The free electrons' plasma energy is 3.67 eV (3.9 along a, 3.8 along b and 3.3 along c). The plasmon is given for light polarised along a, where the crystal conducts best. With the transitions between bands, the lowest plasmon lies at 12.90 eV, where that polarisation's ε₁ rises through zero and ε₂, with the free electrons' part, is 0.84.", "For light polarised along a, the ε₂ of the transitions between bands is already over 1 at 0.3 eV, the lowest energy that is looked at, so no onset is given. A clear window, in which it stays under 1 just above the plasmon, is looked for only where the plasmon lies under 5 eV.", "At 633 nm, by axis, ε is −4.9 + 17i along a, −5.8 + 15i along b and 2.8 + 15i along c. Depending on the polarisation, it reflects 57% along a, 58% along b and 47% along c, a contrast of 12 points by the unrounded values.", "The absorption of a small sphere of it in water has no strong, clear peak between 0.5 and 5 eV, but rises to 75 μm² per μm³ by 5 eV. The sphere's plasmon needs ε₁ near −3.5 and a small ε₂.", "From 1.84 eV to 2.78 eV, ε₁ is negative for one polarisation and positive for another, and that is the widest of several such stretches. But to count as hyperbolic it has to be larger in size than ε₂ in both, and no such range is 0.05 eV wide. Within that stretch it comes nearest at 2.00 eV, where ε is −4.8 + 17i along a, −5.3 + 15i along b and 3.2 + 16i along c.", "The remaining notes are on the crystal's structure and ground state.", "Learned potentials relaxed some other structures of this formula and put them higher, and DFT didn't calculate them, so one may still be lower."]}, "run_times": {"this_property": ["r²SCAN single point with independent-particle optics (8 atoms, 450 k-points, 225-point k-mesh for the optics, 149 bands, k·p interpolation between the k-points): 92 s on 4 vCPUs (AMD EPYC)."]}}